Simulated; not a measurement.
{"formula": "CsFeCl4", "space_group": "Pnma", "property": "lattice thermal conductivity", "of": {"temperature_K": 300}, "method": {"name": "harmonic phonons by finite displacements in r²SCAN+U+rVV10", "program": "Our DFT code for the forces and phonopy 4.13 for the interpolation, with our own scripts for the force constants and sums", "known_error": "In our tests of r²SCAN, 11 of 136 crystals with a measured structure had an imaginary mode, and in 7 crystals whose lowest mode was at 20i to 73i cm⁻¹, VASP's lay within 9 cm⁻¹ of it."}, "notes": ["Wavevectors q are in the reciprocal axes of the conventional cell.", "The remaining notes are on the crystal's structure and ground state.", "In our tests on five chlorides and bromides, the gap in r²SCAN with a U was up to 1.5 eV too narrow.", "r²SCAN+U+rVV10 can choose the wrong magnetic order, or give one to a crystal that really has none."], "caution": "Some of these results are doubtful; see the notes after them.", "structure": {"cell": {"a": 11.643, "b": 7.02, "c": 9.254}, "sites": [["Cs", "4c", 0.1796, 0.25, 0.173], ["Fe", "4c", 0.0726, 0.25, 0.6926], ["Cl", "4c", 0.2281, 0.25, 0.5567], ["Cl", "4c", 0.4111, 0.25, 0.9311], ["Cl", "8d", 0.0824, -0.0013, 0.8353]], "relaxed_in": "r²SCAN+U+rVV10 (U = 2.5 eV on Fe)", "starting_structure": "a measured one from the Crystallography Open Database"}, "values": {"conductivity_W_per_m_K": null}, "ground_state": {"method": "r²SCAN+U+rVV10", "program": "our DFT code", "energy_above_hull_meV_per_atom": 9, "magnetic_order": "antiferromagnetic"}, "notes_on_the_results": {"notes": ["No conductivity was calculated, since the Boltzmann equation needs every phonon to be real.", "There are imaginary modes at 1 of the 8 wavevectors that were calculated. The lowest calculated mode is 12i cm⁻¹ at q = (0, 1/2, 1/2). It has 73% of its kinetic energy on Cl and 19% on Cs. Cl moves furthest. So the crystal would probably distort at 0 K, unless zero-point motion prevents it. Heat can make such a structure stable, which harmonic phonons can't show."]}, "run_times": {"this_property": ["Our DFT code, r²SCAN+U+rVV10 single point, 93 runs (spin-polarised): from 30 s (24 atoms, 32 k-points) to 98 s (48 atoms, 16 k-points) on 16 vCPUs (AMD EPYC), summing to 93 min.", "Our DFT code, PBEsol+U single point (24 atoms, 18 k-points, spin-polarised): 41 s on 4 vCPUs (AMD EPYC).", "Our DFT code, PBEsol+U single point (24 atoms, 48 k-points, spin-polarised): 23 s on 16 vCPUs (AMD EPYC).", "Our DFT code, PBEsol+U relaxation (24 atoms, 18 k-points, spin-polarised, 9 steps): 38 s on 16 vCPUs (AMD EPYC).", "Our DFT code, PBEsol+U single point with band energies, 2 runs (24 atoms, 48 k-points, spin-polarised): 26 s (bands at 8 k-points) and 54 s (bands at 47 k-points) on 16 vCPUs (AMD EPYC).", "Our DFT code, PBEsol+U DFPT permittivity and Born charges with their ground state (24 atoms, 24 k-points, further k-points of its own for the field's response, spin-polarised): 89 s on 16 vCPUs (AMD EPYC).", "phonopy, phonon spectrum and thermal properties from given force constants (24 atoms): 5 s on 4 vCPUs (AMD EPYC).", "phonopy, phonon density of states from given force constants (24 atoms): 2 s on 4 vCPUs (AMD EPYC).", "Together these used 26 vCPU-hours."]}}